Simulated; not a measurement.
{"series": "Guests making the same hops into vacancies of amorphous Ni₅₀Ta₅₀, in which only the guest changes", "guest": "In", "host": "amorphous Ni₅₀Ta₅₀", "what": "One In atom on a site of Ni or Ta, hopping into a vacancy of that site's element beside it. A real glass needn't diffuse by vacancies, which can close up, above all when it's warm.", "method": "Plane-wave PAW DFT in our DFT code, in neutral cells at the host's own lattice, with a Gaussian smearing of 0.1 eV and no vibrational terms. r²SCAN relaxed the atoms to about 0.025 eV/Å, and ran climbing-image elastic bands to 0.06, at the one k-point (¼, ¼, ¼) and without the program's default test that a top has only one unstable direction. Its energies are single points with a search for lower electronic states, on a shifted 2×2×2 mesh, with a smooth cutoff centred on 510 eV, and are extrapolated to no smearing. PBEsol and RPBE have the same structures, scaled to the host's volume in that functional, with no relaxation or search of their own, so a very low barrier can come out negative. They start from r²SCAN's state, or for a foreign guest from V to Ni afresh, with a moment on it.", "search": "The learned potential PET-MAD-S 1.6 tried 96 random vacancies, each with up to three of its nearest like atoms. 76 stayed open at both ends of a hop with a barrier, and each took its easiest such hop. r²SCAN ran 12 of them for the host's own atom, and these are among those that it confirmed. So they aren't a fair sample of all its sites, and probably favour that atom over a guest. A guest starts from that atom's band. The potential also relaxed three bowed paths for it, and r²SCAN ran the lowest that went another way, if that was about as low. Other neighbours' hops, and the vacancy's way back round the guest, weren't tried.", "definitions": "The substitution energy is that of exchanging a host atom for the guest, with both elements as reservoirs. It and the binding count from any lower state to which the host relaxed once its atom was put back (host_settled_by_eV). A vacancy's formation energy is against its own element too. The binding is positive where the guest makes the vacancy cheaper to form. The barrier is the path's top over its start. The activation over the host's own atom is the guest's barrier, less that atom's on the same hop and less the binding. An element's reference is its crystal, relaxed in each functional: body-centred tetragonal In; face-centred cubic Ni (μB an atom: 0.7 in r²SCAN, 0.6 in PBEsol, 0.7 in RPBE); body-centred cubic Ta. A rate is (kT/h) exp(−barrier/kT), with that prefactor assumed, for a guest that is already at the start. It ignores the hop back, and so is no rate of diffusion. Neighbours lie within 0.45 Å of the sum of the two covalent radii. Charges and volumes are Bader's, and are null where the program warned of unstable basins at or beside the guest, and for Be, whose charges proved erratic. Moments are Hirshfeld's, and in a host that is otherwise no magnet a small one on the cell alone may be an artefact. atoms_near lists those within 3.6 Å of the guest, by their x, y and z from it in Å. band is at the one k-point, and gives each image's distance of the guest from its start in Å, and its energy in eV. Of the other bands, an unfinished one was usually stopped as too high, so its top is no saddle, and one to no well ends under 0.05 eV below its top. band's_warnings are the program's own codes. estimated_change_at_a_relaxed_volume_eV comes from the pressures and the bulk modulus, and isn't included in any value.", "lab_check": "This missed its check. In 14 cases in glasses of metals alone, changes between guests in the main method's mean activation over the host's own atom were set against those in measured activation energies of diffusion (Hahn et al., 1987; Dörner and Mehrer, 1991; Sharma et al., 1994; Faupel et al., 2003). They were off by a mean of 0.28 eV, or 99% of their measured size, and 3 of the 6 over 0.3 eV had the right sign. No barrier, binding, substitution energy or vacancy's energy was checked by itself.", "known_errors": "Sites differ, and one guest's barriers in one host scatter by a median 60% of their mean. A missed path leaves a barrier too high. Twice as many bowed paths from another seed moved 48 barriers by a mean of 0.000 eV (0.0% of their mean size). Going from the one k-point to the mesh moved 1309 barriers of voids and vacancies by a mean of 0.05 eV (5% of their mean size), and a 3×3×3 mesh then moved 16 voids' barriers by a mean of 0.02 eV (1% of their mean size). VASP's r²SCAN, on the same structures, differed from 23 barriers by a mean of 0.005 eV (0.5% of their mean size). The test of a top's order left 13 voids' barriers unchanged, 12 of them in metallic glasses. Three more, in trial cells of nitrides, gave no comparison, as the repeat found a lower start. No larger cell was tried.", "the_host": {"cells": "3 periodic cells with no surface, chosen from four or five for a low energy and no strong Bragg peak, though so small a cell can be partly ordered or demixed. Learned potentials quenched them from the melt (NEP89, under 1 GPa, at about 2 and 8 K/ps). The learned PET-MAD-S 1.6 annealed each briefly and kept whichever of 450 or more local disturbances, swaps of unlike atoms among them, lowered it, and r²SCAN relaxed it to about zero stress. Such a glass can still settle further, and a deposited film can be more porous, less pure or crystalline.", "atoms_in_a_cell": {"Ni": 50, "Ta": 50}, "in_r²SCAN_without_spin": {"density_g_cm3": 13.91, "one_cell's_rough_bulk_modulus_GPa": 230, "states_at_the_Fermi_level_per_eV_and_atom": 0.83, "mean_Bader_charges_e": {"Ni": -0.81, "Ta": 0.81}}}, "over_the_hops": {"on_Ni_sites": {"substitution_energy_eV": {"count": 2, "mean": {"r²SCAN": 1.44, "PBEsol": 1.5, "RPBE": 1.61}, "r²SCAN's_range": [1.17, 1.72], "r²SCAN's_standard_error": 0.28, "methods'_agreement_beyond_0.05_eV": {"on_each_member's_sign": {"agree": 2, "disagree": 0}, "on_each_pair's_order": {"agree": 1, "disagree": 0}}}, "binding_to_the_vacancy_eV": {"count": 2, "mean": {"r²SCAN": 0.27, "PBEsol": 0.3, "RPBE": 0.29}, "r²SCAN's_range": [0.26, 0.27], "r²SCAN's_standard_error": 0.01, "methods'_agreement_beyond_0.05_eV": {"on_each_member's_sign": {"agree": 2, "disagree": 0}, "on_each_pair's_order": {"agree": 0, "disagree": 0, "too_close_to_tell": 1}}}, "barrier_eV": {"count": 1, "mean": {"r²SCAN": 2.96, "PBEsol": 2.99, "RPBE": 2.66}, "methods'_agreement_beyond_0.05_eV": {"on_each_member's_sign": {"agree": 1, "disagree": 0}}}, "activation_over_the_host's_own_atom_eV": {"count": 1, "mean": {"r²SCAN": 0.58, "PBEsol": 0.59, "RPBE": 0.51}, "methods'_agreement_beyond_0.05_eV": {"on_each_member's_sign": {"agree": 1, "disagree": 0}}}}, "on_Ta_sites": {"substitution_energy_eV": {"count": 2, "mean": {"r²SCAN": 0.39, "PBEsol": 0.41, "RPBE": 0.59}, "r²SCAN's_range": [0.35, 0.43], "r²SCAN's_standard_error": 0.04, "methods'_agreement_beyond_0.05_eV": {"on_each_member's_sign": {"agree": 2, "disagree": 0}, "on_each_pair's_order": {"agree": 1, "disagree": 0}}}, "binding_to_the_vacancy_eV": {"count": 2, "mean": {"r²SCAN": 0.55, "PBEsol": 0.57, "RPBE": 0.58}, "r²SCAN's_range": [0.52, 0.58], "r²SCAN's_standard_error": 0.03, "methods'_agreement_beyond_0.05_eV": {"on_each_member's_sign": {"agree": 2, "disagree": 0}, "on_each_pair's_order": {"agree": 1, "disagree": 0}}}, "barrier_eV": {"count": 2, "mean": {"r²SCAN": 0.12, "PBEsol": 0.1, "RPBE": 0.09}, "r²SCAN's_range": [0.08, 0.16], "r²SCAN's_standard_error": 0.04, "methods'_agreement_beyond_0.05_eV": {"on_each_member's_sign": {"agree": 1, "disagree": 0, "too_close_to_tell": 1}, "on_each_pair's_order": {"agree": 1, "disagree": 0}}}, "activation_over_the_host's_own_atom_eV": {"count": 2, "mean": {"r²SCAN": -0.63, "PBEsol": -0.61, "RPBE": -0.71}, "r²SCAN's_range": [-0.67, -0.59], "r²SCAN's_standard_error": 0.04, "methods'_agreement_beyond_0.05_eV": {"on_each_member's_sign": {"agree": 2, "disagree": 0}, "on_each_pair's_order": {"agree": 1, "disagree": 0}}}}}, "hops": [{"hop": 1, "cell": 1, "between_sites_of": "Ni", "no_barrier": "The guest hardly rests at its start, as its path rises by under 0.05 eV, on the band or in the single points.", "substitution_energy_eV": {"r²SCAN": 1.72, "PBEsol": 1.77, "RPBE": 1.88}, "binding_to_the_vacancy_eV": {"r²SCAN": 0.27, "PBEsol": 0.33, "RPBE": 0.3}, "barrier_of_the_host's_own_atom_eV": {"r²SCAN": 0.93, "PBEsol": 0.86, "RPBE": 0.83}, "vacancy's_formation_energy_with_no_guest_eV": {"r²SCAN": 1.58, "PBEsol": 1.68, "RPBE": 1.55}, "in_r²SCAN": {"with_no_vacancy": {"distance_from_the_site_Å": 0.1, "neighbours": {"Ni": {"count": 3, "shortest_Å": 2.43, "mean_Å": 2.66}, "Ta": {"count": 9, "shortest_Å": 2.71, "mean_Å": 2.91}}, "charge_e": -0.47, "volume_Å³": 17.7, "moment_μB": 0.0}, "at_the_start": {"neighbours": {"Ni": {"count": 1, "shortest_Å": 2.82, "mean_Å": 2.82}, "Ta": {"count": 8, "shortest_Å": 2.73, "mean_Å": 2.88}}, "charge_e": -0.54, "volume_Å³": 20.5, "moment_μB": 0.0, "atoms_near": "Ta 0.12 -2.55 0.95; Ta -2.14 -0.29 1.71; Ta 0.36 0.81 -2.63; Ni -0.27 1.46 2.40; Ta -1.87 2.12 0.13; Ta 2.62 0.87 -0.72; Ta 1.64 -1.74 -1.78; Ta 1.14 2.74 0.45; Ta 2.08 0.23 2.27; Ni 3.18 -1.53 0.50"}}}, {"hop": 2, "cell": 1, "between_sites_of": "Ni", "doubts": ["Some of these results are doubtful; see the notes after them."], "barrier_eV": {"r²SCAN": 2.96, "PBEsol": 2.99, "RPBE": 2.66}, "end_over_start_eV": {"r²SCAN": 2.93, "PBEsol": 3.0, "RPBE": 2.65}, "substitution_energy_eV": {"r²SCAN": 1.17, "PBEsol": 1.23, "RPBE": 1.35}, "binding_to_the_vacancy_eV": {"r²SCAN": 0.26, "PBEsol": 0.27, "RPBE": 0.27}, "activation_over_the_host's_own_atom_eV": {"r²SCAN": 0.58, "PBEsol": 0.59, "RPBE": 0.51}, "barrier_of_the_host's_own_atom_eV": {"r²SCAN": 2.12, "PBEsol": 2.13, "RPBE": 1.87}, "vacancy's_formation_energy_with_no_guest_eV": {"r²SCAN": 0.81, "PBEsol": 0.81, "RPBE": 0.8}, "log10_of_the_hop's_rate_per_s": {"100 °C": {"r²SCAN": -27.1, "PBEsol": -27.5, "RPBE": -23.0, "spread": 4.5}, "400 °C": {"r²SCAN": -9.0, "PBEsol": -9.2, "RPBE": -6.8, "spread": 2.4}}, "in_r²SCAN": {"with_no_vacancy": {"distance_from_the_site_Å": 0.5, "neighbours": {"Ni": {"count": 6, "shortest_Å": 2.47, "mean_Å": 2.61}, "Ta": {"count": 7, "shortest_Å": 2.81, "mean_Å": 3.04}}, "charge_e": 0.03, "volume_Å³": 16.3, "moment_μB": 0.0}, "at_the_start": {"neighbours": {"Ni": {"count": 5, "shortest_Å": 2.51, "mean_Å": 2.61}, "Ta": {"count": 7, "shortest_Å": 2.8, "mean_Å": 2.99}}, "charge_e": -0.18, "volume_Å³": 17.6, "moment_μB": 0.0, "atoms_near": "Ni 1.22 -1.68 -1.40; Ni -1.55 1.82 -0.80; Ni -2.36 0.13 0.91; Ni 2.62 0.33 -0.51; Ni -1.41 0.03 -2.40; Ta -0.62 1.51 2.27; Ta 1.73 -1.82 1.31; Ta 1.17 0.99 -2.40; Ta -1.17 -2.61 -0.90; Ta -1.08 -1.97 2.08; Ta 2.19 1.44 1.83; Ta 0.85 3.09 -0.04"}, "at_the_top": {"neighbours": {"Ni": {"count": 2, "shortest_Å": 2.58, "mean_Å": 2.66}, "Ta": {"count": 8, "shortest_Å": 2.63, "mean_Å": 2.97}}, "charge_e": -0.26, "volume_Å³": 18.7, "moment_μB": 0.0, "atoms_near": "Ni -2.16 -0.33 -1.36; Ta -1.44 2.19 -0.17; Ta 1.58 -2.10 -0.39; Ni 1.95 0.51 -1.86; Ta 2.20 1.68 0.33; Ta -1.39 -2.38 0.48; Ta -0.52 -0.61 2.87; Ta 2.33 -0.54 2.16; Ta -2.97 -0.41 1.43; Ni 0.79 -1.34 -2.94; Ni 0.67 -2.69 1.91; Ta 0.41 2.04 2.65; Ni 3.46 -0.59 -0.07"}, "moving_most_across_the_top": "the guest", "at_the_end": {"neighbours": {"Ni": {"count": 2, "shortest_Å": 2.64, "mean_Å": 2.75}, "Ta": {"count": 8, "shortest_Å": 2.63, "mean_Å": 2.88}}, "charge_e": -0.38, "volume_Å³": 18.7, "moment_μB": 0.0}, "jump_Å": 2.09, "neighbours_left_behind": 6, "other_atoms_that_moved_over_1_Å": ["Ta 1.2"], "band": [[0.0, 0.0], [0.1, 0.08], [0.3, 0.35], [0.4, 0.65], [0.6, 1.27], [1.0, 2.21], [1.4, 2.72], [1.8, 2.86], [2.1, 2.84]], "moved_with_spin": false, "rise_in_the_cell's_pressure_from_start_to_top_GPa": 1.24, "estimated_change_at_a_relaxed_volume_eV": {"barrier": -0.03}}, "notes_on_the_results": {"doubts": ["The end lies under 0.05 eV below the top, on the band or in the single points, so the guest may fall straight back."]}}, {"hop": 3, "cell": 2, "between_sites_of": "Ta", "barrier_eV": {"r²SCAN": 0.16, "PBEsol": 0.14, "RPBE": 0.13}, "end_over_start_eV": {"r²SCAN": 0.02, "PBEsol": 0.03, "RPBE": 0.04}, "substitution_energy_eV": {"r²SCAN": 0.43, "PBEsol": 0.46, "RPBE": 0.64}, "binding_to_the_vacancy_eV": {"r²SCAN": 0.58, "PBEsol": 0.63, "RPBE": 0.62}, "activation_over_the_host's_own_atom_eV": {"r²SCAN": -0.67, "PBEsol": -0.67, "RPBE": -0.75}, "barrier_of_the_host's_own_atom_eV": {"r²SCAN": 0.25, "PBEsol": 0.17, "RPBE": 0.26}, "vacancy's_formation_energy_with_no_guest_eV": {"r²SCAN": 1.51, "PBEsol": 1.63, "RPBE": 1.46}, "log10_of_the_hop's_rate_per_s": {"100 °C": {"r²SCAN": 10.8, "PBEsol": 11.0, "RPBE": 11.2, "spread": 0.4}, "400 °C": {"r²SCAN": 12.0, "PBEsol": 12.1, "RPBE": 12.2, "spread": 0.2}}, "in_r²SCAN": {"with_no_vacancy": {"distance_from_the_site_Å": 0.1, "neighbours": {"Ni": {"count": 4, "shortest_Å": 2.51, "mean_Å": 2.72}, "Ta": {"count": 10, "shortest_Å": 2.71, "mean_Å": 3.06}}, "charge_e": -0.19, "volume_Å³": 17.4, "moment_μB": 0.0}, "at_the_start": {"neighbours": {"Ni": {"count": 3, "shortest_Å": 2.55, "mean_Å": 2.62}, "Ta": {"count": 8, "shortest_Å": 2.82, "mean_Å": 3.08}}, "charge_e": 0.02, "volume_Å³": 19.0, "moment_μB": 0.0, "atoms_near": "Ni -1.22 -2.22 0.28; Ni -2.03 1.37 -0.81; Ni 2.06 1.79 -0.02; Ta -0.20 2.81 0.21; Ta 2.88 -0.60 0.01; Ta 1.01 -2.19 -1.72; Ta 1.13 -2.25 1.72; Ta -1.42 -0.68 2.69; Ta -1.81 -1.38 -2.17; Ni -2.38 1.46 1.53; Ta 1.27 0.36 2.90; Ta -3.31 -0.67 0.11"}, "at_the_top": {"neighbours": {"Ni": {"count": 4, "shortest_Å": 2.56, "mean_Å": 2.77}, "Ta": {"count": 5, "shortest_Å": 2.81, "mean_Å": 3.02}}, "charge_e": 0.12, "volume_Å³": 18.9, "moment_μB": 0.0, "atoms_near": "Ni -2.23 1.25 -0.01; Ni 1.92 1.62 0.74; Ni -1.32 -2.25 0.96; Ta 0.89 -2.44 -1.06; Ta -0.37 2.62 1.02; Ta 2.75 -0.77 0.73; Ta -2.02 -1.58 -1.49; Ni -1.74 0.62 -2.50; Ni 1.94 -0.33 -2.48; Ni -1.08 2.71 -1.46; Ni -0.11 -1.05 -3.30; Ta 0.96 -2.38 2.40"}, "moving_most_across_the_top": "the guest", "at_the_end": {"neighbours": {"Ni": {"count": 6, "shortest_Å": 2.6, "mean_Å": 2.75}, "Ta": {"count": 6, "shortest_Å": 2.82, "mean_Å": 3.0}}, "charge_e": 0.14, "volume_Å³": 18.0, "moment_μB": 0.0}, "jump_Å": 1.49, "neighbours_left_behind": 5, "other_atoms_that_moved_over_1_Å": [], "band": [[0.0, 0.0], [0.2, 0.03], [0.6, 0.1], [0.8, 0.12], [1.0, 0.09], [1.3, 0.01], [1.5, -0.01]], "moved_with_spin": false, "rise_in_the_cell's_pressure_from_start_to_top_GPa": -0.05, "estimated_change_at_a_relaxed_volume_eV": {"barrier": 0.0}}}, {"hop": 4, "cell": 3, "between_sites_of": "Ta", "barrier_eV": {"r²SCAN": 0.08, "PBEsol": 0.05, "RPBE": 0.05}, "end_over_start_eV": {"r²SCAN": -0.52, "PBEsol": -0.57, "RPBE": -0.51}, "substitution_energy_eV": {"r²SCAN": 0.35, "PBEsol": 0.36, "RPBE": 0.54}, "binding_to_the_vacancy_eV": {"r²SCAN": 0.52, "PBEsol": 0.5, "RPBE": 0.55}, "activation_over_the_host's_own_atom_eV": {"r²SCAN": -0.59, "PBEsol": -0.55, "RPBE": -0.67}, "barrier_of_the_host's_own_atom_eV": {"r²SCAN": 0.15, "PBEsol": 0.1, "RPBE": 0.17}, "vacancy's_formation_energy_with_no_guest_eV": {"r²SCAN": 2.99, "PBEsol": 3.06, "RPBE": 2.75}, "log10_of_the_hop's_rate_per_s": {"100 °C": {"r²SCAN": 11.8, "PBEsol": 12.2, "RPBE": 12.3, "spread": 0.5}, "400 °C": {"r²SCAN": 12.5, "PBEsol": 12.8, "RPBE": 12.8, "spread": 0.3}}, "in_r²SCAN": {"with_no_vacancy": {"distance_from_the_site_Å": 0.1, "neighbours": {"Ni": {"count": 5, "shortest_Å": 2.49, "mean_Å": 2.68}, "Ta": {"count": 8, "shortest_Å": 2.82, "mean_Å": 3.02}}, "charge_e": -0.05, "volume_Å³": 16.7, "moment_μB": 0.0}, "at_the_start": {"neighbours": {"Ni": {"count": 5, "shortest_Å": 2.47, "mean_Å": 2.61}, "Ta": {"count": 7, "shortest_Å": 2.91, "mean_Å": 3.18}}, "charge_e": 0.3, "volume_Å³": 18.3, "moment_μB": 0.0, "atoms_near": "Ni 0.85 1.63 1.65; Ni -0.28 -2.49 -0.58; Ni -1.83 -0.73 -1.74; Ni -0.19 0.95 -2.48; Ni 0.21 2.63 -0.59; Ta 1.57 -2.03 1.37; Ta -2.21 1.94 -1.14; Ta -1.66 1.96 1.84; Ta 0.29 -1.39 -2.85; Ta -3.18 -0.30 0.51; Ta 0.17 -0.10 3.23; Ta -1.28 -2.54 1.81; Ni 2.09 -2.39 -1.23"}, "at_the_top": {"neighbours": {"Ni": {"count": 6, "shortest_Å": 2.47, "mean_Å": 2.69}, "Ta": {"count": 5, "shortest_Å": 2.86, "mean_Å": 3.27}}, "charge_e": 0.41, "volume_Å³": 18.4, "moment_μB": 0.0, "atoms_near": "Ni 0.26 1.57 1.89; Ni -0.76 0.93 -2.27; Ni -0.86 -2.47 -0.30; Ni -0.36 2.60 -0.34; Ni -2.35 -0.71 -1.44; Ta 1.01 -2.10 1.67; Ni 1.51 -2.39 -0.97; Ta -0.30 -1.44 -2.64; Ni 2.22 2.32 0.65; Ta 2.54 0.33 2.32; Ta -2.76 1.91 -0.89; Ni 3.20 -1.34 0.62; Ta -0.39 -0.14 3.50; Ta -2.21 1.91 2.07"}, "moving_most_across_the_top": "the guest", "at_the_end": {"neighbours": {"Ni": {"count": 8, "shortest_Å": 2.66, "mean_Å": 2.76}, "Ta": {"count": 6, "shortest_Å": 3.08, "mean_Å": 3.2}}, "charge_e": 0.36, "volume_Å³": 17.7, "moment_μB": 0.0}, "jump_Å": 1.99, "neighbours_left_behind": 7, "other_atoms_that_moved_over_1_Å": [], "band": [[0.0, 0.0], [0.3, 0.03], [0.6, 0.06], [1.0, 0.0], [1.4, -0.19], [1.8, -0.44], [2.0, -0.52]], "moved_with_spin": false, "rise_in_the_cell's_pressure_from_start_to_top_GPa": -0.09, "estimated_change_at_a_relaxed_volume_eV": {"barrier": 0.0}}}], "run_times": ["r²SCAN relaxations and elastic bands in our DFT code, for a hop into a vacancy, 7 runs (99 atoms): 30 to 49 s each on one H100.", "searches for lower electronic states, and single points in r²SCAN, PBEsol and RPBE, in our DFT code, 6 runs (99 to 100 atoms): 58 to 183 s each on one H200.", "a search for paths on the learned potential PET-MAD-S 1.6, 4 runs (99 atoms): 152 to 595 s each on 4 vCPUs (Intel Xeon).", "searches for lower electronic states, and single points in r²SCAN, PBEsol and RPBE, in our DFT code, 9 runs (99 to 100 atoms): 56 to 212 s each on one H100.", "r²SCAN relaxations in our DFT code, of a guest on the host's site, 4 runs (100 atoms): 255 to 510 s each on 8 vCPUs (AMD EPYC 9755, Intel Xeon 6975P-C).", "r²SCAN relaxations and elastic bands in our DFT code, for a hop into a vacancy (99 atoms): 27 s on one H200.", "r²SCAN relaxation of an element's crystal in our DFT code, 3 runs (1 atoms): 7 to 19 s each on 8 vCPUs (AMD EPYC).", "PBEsol relaxation of an element's crystal in our DFT code, 3 runs (1 atoms): 7 to 16 s each on 8 vCPUs (AMD EPYC).", "RPBE relaxation of an element's crystal in our DFT code, 3 runs (1 atoms): 8 to 20 s each on 8 vCPUs (AMD EPYC)."]}